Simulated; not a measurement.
{"property": "segregation of a dopant, solute or vacancy to a planar fault", "host": "Cu", "host_structure": "fcc", "fault": "coherent twin boundary on (1 1 1)", "guest": "Nb on a site of Cu", "series": ["Guests on sites of Cu at the coherent twin boundary on (1 1 1) in fcc Cu"], "definition": "A segregation energy is that of the cell with the guest at a site, less that with it at the reference, 8.3 Å from the fault's middle. A negative one means that the fault binds the guest.", "method": "r²SCAN, with plane waves and PAW, in a fixed periodic cell of 192 sites, in which the faults lie 17 Å apart and the guest 8.8 Å from its images. The learned potential PET-MAD, which knows no charge, relaxed 15 starts, with the guest or its neighbours pushed off each site. r²SCAN relaxed every atom, from each ideal site, keeping each start's symmetry. The plane waves faded out smoothly about a cutoff of 450 eV, with Gaussian smearing of 0.2 eV, and energies are taken to zero width. It was relaxed on 4×4×1 k-points, and its energy is on 7×7×2. The DFT code's search for lower electronic states ran on each final structure, on the coarser mesh, and included magnetic ones. PBEsol and RPBE repeated the main sites as single points on r²SCAN's structures, at 360 and 360 eV. The structures were scaled by 0.997 for PBEsol and 1.027 for RPBE, which brings the pure host to that functional's own volume. There is no spin–orbit coupling, and no vibration or temperature. Neighbours are listed out to 3.08 Å, or to 1.22 times the nearest one's distance if that is more.", "known_errors": "No segregation energy has been checked directly. The changes that they imply in an intrinsic fault's energy missed their check against four measured alloys of Cu and Ag, with 5 to 10% of solute: all fell, as measured, but the median error was 75% (8 mJ/m²), and the three of Cu fell too far. Wider or longer cells, or denser k-meshes, moved the energies of ten substitutional solutes in nonmagnetic elemental metals by 0.005 eV (5%) on average, and at most by 0.02. Larger cells weren't tried in compounds. A search with three times the starts and no symmetry changed one of 13 cases drawn at random, none of them an interstitial, by over 0.01 eV. That was Ni in TiN, by 0.06, which can leave its site in several directions. A metal's expansion is an estimate, corrected by the finer mesh's stress and a guessed stiffness, and can differ by 0.05 Å from its relaxed structure's.", "segregation_energy_on_the_site_nearest_the_fault's_middle_eV": {"r2SCAN": 0.055, "PBEsol": 0.046, "RPBE": 0.047}, "agreement": "The methods agree on the sign. They span 0.009, or 18% of their mean size.", "lowest_site_near_the_fault": {"height_ang": -2.07, "segregation_energy_eV": {"r2SCAN": -0.007, "PBEsol": -0.006, "RPBE": -0.004}}, "sites": [{"height_ang": 0.0, "segregation_energy_eV": {"r2SCAN": 0.055, "PBEsol": 0.046, "RPBE": 0.047}, "r2SCAN": {"without_the_guest": {"stacking": "hexagonal", "neighbours_ang": "12 Cu at 2.530", "bader_charge_e": 0.0}, "neighbours_ang": "6 Cu at 2.587, 6 Cu at 2.612", "move_off_the_site_ang": 0.0, "bader_charge_e": 1.11, "segregation_on_the_coarser_mesh_eV": 0.076}}, {"height_ang": -2.07, "segregation_energy_eV": {"r2SCAN": -0.007, "PBEsol": -0.006, "RPBE": -0.004}, "r2SCAN": {"without_the_guest": {"stacking": "cubic", "neighbours_ang": "9 Cu at 2.528, 3 Cu at 2.532", "bader_charge_e": 0.0}, "neighbours_ang": "6 Cu at 2.587, 3 Cu at 2.600, 3 Cu at 2.606", "move_off_the_site_ang": 0.01, "bader_charge_e": 1.11, "segregation_on_the_coarser_mesh_eV": 0.001}}, {"height_ang": -4.13, "segregation_energy_eV": {"r2SCAN": -0.001}, "r2SCAN": {"without_the_guest": {"stacking": "cubic", "neighbours_ang": "12 Cu at 2.528", "bader_charge_e": 0.0}, "neighbours_ang": "6 Cu at 2.587, 6 Cu at 2.602", "move_off_the_site_ang": 0.0, "bader_charge_e": 1.1, "segregation_on_the_coarser_mesh_eV": 0.012}}, {"height_ang": -6.2, "segregation_energy_eV": {"r2SCAN": -0.004}, "r2SCAN": {"without_the_guest": {"stacking": "cubic", "neighbours_ang": "12 Cu at 2.528", "bader_charge_e": 0.0}, "neighbours_ang": "6 Cu at 2.587, 6 Cu at 2.602", "move_off_the_site_ang": 0.0, "bader_charge_e": 1.1, "segregation_on_the_coarser_mesh_eV": 0.007}}, {"height_ang": -8.26, "role": "the reference", "stands_at_eV": 0.0, "r2SCAN": {"without_the_guest": {"stacking": "cubic", "neighbours_ang": "12 Cu at 2.528", "bader_charge_e": 0.0}, "neighbours_ang": "6 Cu at 2.587, 6 Cu at 2.602", "move_off_the_site_ang": 0.0, "bader_charge_e": 1.1}}], "change_in_the_fault's_energy_for_each_percent_of_those_sites_mJ_per_m2": {"about": "It's an estimate for dilute guests spread at random, with no segregation. One part sums the energies on the 5 atomic planes of Cu nearest the fault, and is uncertain by about 0.7, from the reference alone. The other is from the fault's own stress, as each per cent changes the lattice by +0.239%, taken as alike along all axes.", "r2SCAN": 1.5, "its_parts": {"from_the_sites": 1.1, "from_the_lattice": 0.4}}, "relaxation_volume_at_the_reference_from_the_cell's_pressure_r2SCAN_ang3": 8.2, "clean_fault_r2SCAN": {"energy_mJ_per_m2": 24.3, "expansion_along_the_normal_ang": 0.01, "volume_for_each_site_ang3": 11.43}, "perfect_crystal_r2SCAN": {"space_group": "Fm-3m (225)", "unstrained_cell_to_which_the_indices_refer": {"a_ang": 3.576, "b_ang": 3.576, "c_ang": 3.576, "alpha": 90.0, "beta": 90.0, "gamma": 90.0}, "bulk_modulus_at_fixed_shape_and_sites_GPa": 162}, "structures_r2SCAN": {"about": "The atoms are those nearest the guest, in Å from it, with z along the fault's normal.", "cell_ang": [[7.585, -4.379, 0.0], [0.0, 8.759, 0.0], [0.0, 0.0, 33.043]], "at_a_height_of_0.0_ang": ["Nb 0.000 0.000 0.000", "Cu 1.313 2.229 0.000", "Cu 2.587 0.023 0.000", "Cu -1.274 -2.252 0.000", "Cu 1.274 -2.252 0.000", "Cu -2.587 0.023 0.000", "Cu -1.313 2.229 0.000", "Cu -1.295 0.748 -2.142", "Cu -1.295 0.748 2.142", "Cu 0.000 -1.496 -2.142", "Cu 0.000 -1.496 2.142", "Cu 1.295 0.748 -2.142", "Cu 1.295 0.748 2.142", "Cu -2.506 -1.447 -2.067", "Cu -2.506 -1.447 2.067", "Cu 2.506 -1.447 -2.067", "Cu 2.506 -1.447 2.067", "Cu 0.000 2.894 -2.067", "Cu 0.000 2.894 2.067", "Cu -3.775 -2.180 0.000", "Cu 0.000 4.359 0.000", "Cu 3.775 -2.180 0.000", "Cu -2.550 2.926 -2.087", "Cu -2.550 2.926 2.087", "Cu 1.259 -3.672 -2.087", "Cu 1.259 -3.672 2.087", "Cu -1.265 -0.730 -4.172", "Cu -1.265 -0.730 4.172", "Cu 0.000 1.461 -4.172", "Cu 0.000 1.461 4.172"], "at_the_reference": ["Nb 0.000 0.000 0.000", "Cu 1.294 2.241 0.000", "Cu 2.587 0.000 0.000", "Cu -1.294 -2.241 0.000", "Cu 1.294 -2.241 0.000", "Cu -2.587 0.000 0.000", "Cu -1.294 2.241 0.000", "Cu 1.297 0.749 -2.128", "Cu -1.297 -0.749 2.128", "Cu 1.297 -0.749 2.128", "Cu 0.000 -1.497 -2.128", "Cu 0.000 1.497 2.128", "Cu -1.297 0.749 -2.128", "Cu 2.516 1.452 2.071", "Cu -2.516 -1.452 -2.071", "Cu 0.000 -2.905 2.071", "Cu 2.516 -1.452 -2.071", "Cu -2.516 1.452 2.071", "Cu 0.000 2.905 -2.071", "Cu 3.793 2.190 0.000", "Cu 0.000 4.379 0.000", "Cu 3.793 -2.190 0.000", "Cu 2.545 -2.927 2.081", "Cu 1.262 -3.667 -2.081", "Cu -1.262 3.667 2.081", "Cu -2.545 2.927 -2.081", "Cu 1.264 0.730 4.161", "Cu -1.264 -0.730 -4.161", "Cu 0.000 -1.460 4.161", "Cu 1.264 -0.730 -4.161"]}, "run_times": ["r²SCAN relaxation of the perfect crystal, in the DFT code (1 atoms): 12 s on 8 vCPUs (AMD EPYC).", "r²SCAN relaxation of a fault, with single points of it and of the perfect crystal, in the DFT code, in which at least one calculation stopped for want of memory (16 atoms): 551 s on 16 vCPUs (AMD EPYC).", "a search of a guest's sites and forms on the learned potential PET-MAD (192 atoms): 88 s on 16 vCPUs (AMD EPYC).", "r²SCAN runs of the wide cell without a guest, in the DFT code, 2 runs (192 atoms): 88 to 359 s each on 16 vCPUs (AMD EPYC).", "r²SCAN relaxation and single point of a guest at one site, in the DFT code, 5 runs (192 atoms): 1,636 to 2,310 s each on 16 vCPUs (AMD EPYC).", "PBEsol search for the perfect crystal's volume, in the DFT code (1 atoms): 4 s on 8 vCPUs (AMD EPYC).", "PBEsol single points on r²SCAN's structures, in the DFT code, 3 runs (192 atoms): 515 to 1,114 s each on 16 vCPUs (AMD EPYC).", "RPBE search for the perfect crystal's volume, in the DFT code (1 atoms): 6 s on 8 vCPUs (AMD EPYC).", "RPBE single points on r²SCAN's structures, in the DFT code, 3 runs (192 atoms): 452 to 664 s each on 16 vCPUs (AMD EPYC)."]}